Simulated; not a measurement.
{"formula": "Sc3Au2In", "space_group": "P4/mmm", "property": "orbital make-up of the electronic states", "method": {"name": "r²SCAN, with Löwdin's projections of the states", "program": "our DFT code", "known_error": "In our tests on 61 crystals, our DFT code and VASP agreed within 0.05 eV on a centre and 1 point on a share nine times in ten, but another choice of orbitals often changes a share by 10 to 60% of itself, and typically moves a centre by 0.1 eV, or by 0.3 for an early metal's d and 0.7 for a metal's p."}, "notes": ["Our DFT code projects the states on free atoms' orbitals, made orthogonal by Löwdin's method, and our own script averages over energy, so counts and shares are approximate.", "A shell's centre is the mean energy of the middle 80% of its filled states, over all its element's atoms, and its marks are the means around their 10% and 90% points. Its count includes its share of the bonds, so a formally empty shell has one too.", "Energies are from the Fermi level, and states are counted down to −12 eV, or −17 for Sc 3d, In 5s and In 5p. A shell may have gaps between its marks, so its centre is a mean and needn't be a level. Weight in a distant band can pull a mark far out, and the centre too.", "Densities of states are of both spins, and are converged to about 5%, except beside narrow peaks and in dips. Those at the Fermi level are averaged over about 0.1 eV, so beside a steep edge they take in its tail.", "The rest of the states lies in shells that aren't named, such as most elements' outer s, or in no orbital, as between the atoms. Most metals' empty p shells aren't projected on, so their neighbours' counts and shares take in part of that weight.", "The d shell of Sc is wide enough to take in part of the neighbours' states, so its weight in the filled states and at the Fermi level can be too high.", "These states are calculated without spin–orbit coupling, which would split Au 5d and In 5p."], "caution": "The crystal's structure or ground state is in some doubt; see the notes after the results.", "values": {"filled_shells": {"Sc 3d": {"electrons_per_atom": 1.9, "centre_eV": -2.24, "lower_mark_eV": -5.7, "upper_mark_eV": -0.2}, "Au 5d": {"electrons_per_atom": 9.6, "centre_eV": -5.25, "lower_mark_eV": -6.0, "upper_mark_eV": -4.2}, "In 5s": {"electrons_per_atom": 1.2, "centre_eV": -6.05, "lower_mark_eV": -8.1, "upper_mark_eV": -2.9}, "In 5p": {"electrons_per_atom": 2.6, "centre_eV": -2.62, "lower_mark_eV": -6.2, "upper_mark_eV": -0.8}}, "states_at_the_fermi_level_per_eV_per_atom": 0.69, "mean_states_per_eV_per_atom_in_ranges_from_the_fermi_level": {"−1.5 to 0 eV": 0.56, "−0.3 to 0 eV": 0.57, "0 to 0.3 eV": 0.75, "0 to 1.5 eV": 1.21}, "shares_at_the_fermi_level_percent": {"Sc 3d": 73, "In 5p": 5, "Au 5d": 5, "In 5s": 1, "the rest": 16}, "states_at_the_fermi_level_per_eV_per_atom_of_its_element": {"Sc 3d": 1.0, "Au 5d": 0.098, "In 5s": 0.023, "In 5p": 0.22}}, "structure": {"cell": {"a": 3.405, "c": 10.555}, "sites": [["Sc", "1a", 0, 0, 0], ["Sc", "2g", 0, 0, 0.3161], ["Au", "2h", 0.5, 0.5, 0.1633], ["In", "1d", 0.5, 0.5, 0.5]], "relaxed_in": "r²SCAN", "starting_structure": "a calculated one from the Alexandria database"}, "ground_state": {"method": "r²SCAN", "program": "our DFT code", "energy_above_hull_meV_per_atom": 17, "magnetic_order": "none"}, "notes_on_the_results": {"notes": ["Within 1.5 eV of the Fermi level the density of states, per eV and atom and averaged over about 0.1 eV, is highest (1.71) at +1.15 eV. Within 1.5 eV of the Fermi level it is lowest (0.48) at −0.60 eV.", "The remaining notes are on the crystal's structure and ground state.", "Another structure of this formula, one built by analogy with a form of Sc₃Cd₂In, in space group P-3m1, lies 15 meV per atom below the crystal."]}, "run_times": {"this_property": ["Our DFT code, r²SCAN single point with density of states (6 atoms, 400 k-points, 2,527-point k-mesh for the density of states): 28 s on 4 vCPUs (AMD EPYC)."]}}